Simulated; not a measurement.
{"series": "Core levels of the products of the adsorption of chlorinating gases on Si(100)-(2×1), with one Cl on each dimer atom", "what_changes": "the gas", "about": "These values are gathered from the members' own records, and the series may have further members that aren't given here. A pair of members is compared in the methods that have both. The methods disagree on it if two put it in opposite orders, each by more than any stated margin, and it's otherwise too close to tell if one is within that margin. Signs are counted likewise. A percentage is null where the mean size is within the margin. Agreement between methods doesn't show that they're right.", "quantities": [{"quantity": "Cl 2p3/2 binding energy from the clean face's vacuum level, in eV", "methods_and_checks": ["Plane-wave PAW DFT in VASP 6.6.1, as the difference of total energies with and without a core hole, corrected on a surface for the hole's periodic images. Each functional takes the same structure, which r²SCAN+rVV10 in our DFT code relaxed, mostly from a learned potential's proposal. Each element's binding energies are tied to one measured line, so the functionals' agreement on their size shows little, and it's their changes between members that test them. The runs have a frozen core, and on our test molecules r²SCAN's 2p shifts of Al, Si, P and S were on average 6 to 7% larger than all-electron PySCF's, by up to 0.6 eV, and some metals' were off by as large a share or more. A small shift whose initial- and final-state parts nearly cancel can be off by a larger one. A member with unlike atoms of an element gives the sort that its note names. Unless the quantity names an element, that atom can be of another element from one member to the next, as the one that binds comes first. Outside metals each face has its own zero, its vacuum level, so a change of binding energy between faces includes that of their potentials, and spectra wouldn't show it as it stands. Members can differ in their site and coverage, and their own records have the known errors."], "members": [{"member": "Cl2", "note": "2p3/2 of Cl, bonded to Si of the surface; the mean of 1 at 204.41 and 1 at 204.94 in r²SCAN", "r²SCAN": 204.67, "HSE06": 204.69, "PBEsol": 204.6}, {"member": "SOCl2", "note": "2p3/2 of Cl in Cl2S (which has no bond to the surface), bonded to S; its own record has a doubt; its sort is unchecked against measurements. Its energy was slow to settle, probably as electrons drifted into a level that the hole pulls down, so every functional's value may include some or all of that transfer. Its values, but for PBEsol's, are from a second start, which stops sooner, with less transfer of electrons, and where a transfer is real the first may be the better.", "PBEsol": 205.27}]}, {"quantity": "shift of the named atom's line from the free molecule's, in eV", "methods_and_checks": ["Plane-wave PAW DFT in VASP 6.6.1, as the difference of total energies with and without a core hole, corrected on a surface for the hole's periodic images. Each functional takes the same structure, which r²SCAN+rVV10 in our DFT code relaxed, mostly from a learned potential's proposal. Each element's binding energies are tied to one measured line, so the functionals' agreement on their size shows little, and it's their changes between members that test them. The runs have a frozen core, and on our test molecules r²SCAN's 2p shifts of Al, Si, P and S were on average 6 to 7% larger than all-electron PySCF's, by up to 0.6 eV, and some metals' were off by as large a share or more. A small shift whose initial- and final-state parts nearly cancel can be off by a larger one. A member with unlike atoms of an element gives the sort that its note names. Unless the quantity names an element, that atom can be of another element from one member to the next, as the one that binds comes first. Outside metals each face has its own zero, its vacuum level, so a change of binding energy between faces includes that of their potentials, and spectra wouldn't show it as it stands. Members can differ in their site and coverage, and their own records have the known errors."], "members": [{"member": "Cl2", "note": "2p3/2 of Cl, bonded to Si of the surface; the mean of 1 at -3.51 and 1 at -2.98 in r²SCAN; counted from free Cl2's Cl bonded to Cl", "r²SCAN": -3.25, "HSE06": -3.2, "PBEsol": -3.31}, {"member": "SOCl2", "note": "1s of O, bonded to 2 Si of the surface; counted from free SOCl2's O bonded to S; its sort is unchecked against measurements", "r²SCAN": -2.12, "HSE06": -2.07, "PBEsol": -2.22}], "agreement": {"margin": 0.1, "all methods": {"on_each_member's_sign": {"agree": 2, "disagree": 0}, "on_each_pair's_order": {"agree": 1, "disagree": 0}}, "HSE06 against r²SCAN": {"on_each_member's_sign": {"agree": 2, "disagree": 0}, "on_each_pair's_order": {"agree": 1, "disagree": 0}, "mean_difference": 0.05, "mean_absolute_difference_as_percent_of_the_mean_size": 1.9, "mean_absolute_difference_in_changes_between_members_as_percent_of_their_mean_size": 0.0}, "PBEsol against r²SCAN": {"on_each_member's_sign": {"agree": 2, "disagree": 0}, "on_each_pair's_order": {"agree": 1, "disagree": 0}, "mean_difference": -0.08, "mean_absolute_difference_as_percent_of_the_mean_size": 3.0, "mean_absolute_difference_in_changes_between_members_as_percent_of_their_mean_size": 3.5}}}, {"quantity": "shift from the substrate's own line, of a surface atom that the species has changed, in eV", "methods_and_checks": ["Plane-wave PAW DFT in VASP 6.6.1, as the difference of total energies with and without a core hole, corrected on a surface for the hole's periodic images. Each functional takes the same structure, which r²SCAN+rVV10 in our DFT code relaxed, mostly from a learned potential's proposal. Each element's binding energies are tied to one measured line, so the functionals' agreement on their size shows little, and it's their changes between members that test them. The runs have a frozen core, and on our test molecules r²SCAN's 2p shifts of Al, Si, P and S were on average 6 to 7% larger than all-electron PySCF's, by up to 0.6 eV, and some metals' were off by as large a share or more. A small shift whose initial- and final-state parts nearly cancel can be off by a larger one. A member with unlike atoms of an element gives the sort that its note names. Unless the quantity names an element, that atom can be of another element from one member to the next, as the one that binds comes first. Outside metals each face has its own zero, its vacuum level, so a change of binding energy between faces includes that of their potentials, and spectra wouldn't show it as it stands. Members can differ in their site and coverage, and their own records have the known errors."], "members": [{"member": "Cl2", "note": "2p3/2 of surface Si bonded to Cl and 2 Si, and to Cl of the species; the mean of 1 at 1.72 and 1 at 2.04 in r²SCAN", "r²SCAN": 1.88, "HSE06": 1.92, "PBEsol": 1.69}, {"member": "SOCl2", "note": "2p3/2 of surface Si bonded to Cl and 2 Si, and to O of the species; its sort is unchecked against measurements", "r²SCAN": 1.68, "HSE06": 1.65, "PBEsol": 1.49}], "agreement": {"margin": 0.1, "all methods": {"on_each_member's_sign": {"agree": 2, "disagree": 0}, "on_each_pair's_order": {"agree": 1, "disagree": 0}}, "HSE06 against r²SCAN": {"on_each_member's_sign": {"agree": 2, "disagree": 0}, "on_each_pair's_order": {"agree": 1, "disagree": 0}, "mean_difference": 0.005, "mean_absolute_difference_as_percent_of_the_mean_size": 2.0, "mean_absolute_difference_in_changes_between_members_as_percent_of_their_mean_size": 35.0}, "PBEsol against r²SCAN": {"on_each_member's_sign": {"agree": 2, "disagree": 0}, "on_each_pair's_order": {"agree": 1, "disagree": 0}, "mean_difference": -0.19, "mean_absolute_difference_as_percent_of_the_mean_size": 10.7, "mean_absolute_difference_in_changes_between_members_as_percent_of_their_mean_size": 0.0}}}]}